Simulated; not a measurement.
{"formula": "Y2Pt4Zn3", "space_group": "Cmce", "property": "plasma frequency and Fermi velocity", "method": {"name": "r²SCAN", "program": "The DFT code and BoltzTraP2 26.3.1", "known_error": "In our tests on 28 metals, its plasma frequencies missed the measured ones by 13% in the median and were mostly too high, most of all in the magnets Fe and FeSn, at 1.7 and 2.6 times the measured."}, "notes": ["BoltzTraP2 interpolated the bands from 1994 irreducible k-points. The sums over the Fermi surface are at 300 K, without spin–orbit coupling. The plasma frequency is Drude's, unscreened. All electrons are taken to have one mean free path λ, which isn't calculated. Correlations that make electrons heavier are left out."], "structure": {"cell": {"a": 5.558, "b": 15.134, "c": 7.508}, "sites": [["Y", "8f", 0, 0.111, 0.4129], ["Pt", "8e", 0.25, 0.4411, 0.25], ["Pt", "8f", 0, 0.1778, 0.0264], ["Zn", "4a", 0, 0, 0], ["Zn", "8e", 0.25, 0.2716, 0.25]], "relaxed_in": "r²SCAN", "starting_structure": "a calculated one from the Open Quantum Materials Database"}, "values": {"plasma_frequency_eV": 2.76, "rms_fermi_velocity_1e5_m_per_s": 3.88, "resistivity_times_mean_free_path_1e-16_ohm_m2": 27.3, "lowest_plasma_frequency_eV": 2.31, "highest_plasma_frequency_eV": 2.98, "resistivity_times_mean_free_path_along_best_axis_1e-16_ohm_m2": 23.6, "resistivity_times_mean_free_path_along_worst_axis_1e-16_ohm_m2": 36.0}, "ground_state": {"method": "r²SCAN", "program": "dft", "energy_above_hull_meV_per_atom": 0, "magnetic_order": "none"}, "notes_on_the_results": {"notes": ["The plasma frequency is 2.98 eV along c, 2.96 along b and 2.31 along a, with a root mean square of 2.76. On their own k-mesh, these sums have 0.34 states per eV and atom at the Fermi level.", "The resistivity times λ is 23.6 × 10⁻¹⁶ Ω m² along c, 25.1 along b and 36.0 along a, with a harmonic mean of 27.3."]}, "run_times": {"this_property": ["r²SCAN single point with band energies, 12 runs (18 atoms, 160 k-points): from 11 s (bands at 50 k-points) to 96 s (bands at 320 k-points) on 16 vCPUs, summing to 10 min.", "BoltzTraP2, band interpolation and Boltzmann transport, 5 runs (18 atoms): from 3 s (7 bands, 50 irreducible k-points) to 26 s (8 bands, 1,994 irreducible k-points) on 4 vCPUs (AMD EPYC), summing to 41 s.", "Together these used 2.8 vCPU-hours."]}}